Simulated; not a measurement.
{"formula": "CsNiF3", "space_group": "P6_3/mmc", "property": "magnetic ground state among collinear orders", "method": {"name": "r²SCAN+U (U = 2.4 eV on Ni)", "program": "dft", "known_error": "On oxides and halides with a U in our tests, it told rightly whether a magnet has a net moment or is an antiferromagnet in 158 of 184, missed measured ordered moments by 0.3 μB on average, and gave an order to 10 of 11 that really have none. Its competing phases and elements may have used one too. Put on one zero, their energies agreed within 0.13 meV per atom in nine of ten, but about one magnetic run in fifty ended in another state."}, "notes": ["The moments are spins alone, and a site's is that within a sphere whose radius is about 0.4 of its atom's shortest bond.", "In our tests on five chlorides and bromides, the gap in r²SCAN with a U was up to 1.5 eV too narrow. We have tested no fluoride, whose gap may be several eV too narrow."], "caution": "Some of these results are doubtful; see the notes after them.", "values": {"magnetic_order": "ferromagnetic", "kind_of_order_is_decided_in_this_method": false, "net_moment_μB_per_formula_unit": 2.0, "magnetisation_T": 0.27, "site_moments_μB": {"Ni": 1.73, "F": 0.07}, "list_of_orders": [{"order": "spins opposed in none of the Ni–Ni pairs at 2.61 Å and 2/3 at 6.24 Å", "energy_meV_per_magnetic_atom": 0.0}, {"order": "parallel spins", "energy_meV_per_magnetic_atom": 0}, {"order": "spins opposed in half of the Ni–Ni pairs at 2.61 Å and 2/3 at 6.24 Å", "energy_meV_per_magnetic_atom": 2.9}, {"order": "spins opposed in half of the Ni–Ni pairs at 2.61 Å and none at 6.24 Å", "energy_meV_per_magnetic_atom": 2.9}, {"order": "spins opposed in all of the Ni–Ni pairs at 2.61 Å and none at 6.24 Å", "energy_meV_per_magnetic_atom": 5.9}]}, "measured": ["The measured magnetic order is antiferromagnetic, with ferromagnetic ac planes stacked antiferromagnetically, by neutron diffraction, at low temperature (quoted by Collins and Petrenko, arXiv:cond-mat/9706153, 1997).", "A real order can be non-collinear, or repeat over a longer distance than any of the few arrangements that are calculated.", "Measured: ordered moment 2.26 μB (for Ni, neutron diffraction).", "Measured on CsNiF3 (phase not stated): saturation moment per atom 0.12 μB (4.2 K, not the form ordering near 2.7 K)."], "structure": {"cell": {"a": 6.24, "c": 5.216}, "sites": [["Cs", "2c", "1/3", "2/3", 0.25], ["Ni", "2a", 0, 0, 0], ["F", "6h", 0.8578, 0.7156, 0.25]], "relaxed_in": "r²SCAN+U (U = 2.4 eV on Ni)", "starting_structure": "a calculated one from the Materials Project"}, "ground_state": {"method": "r²SCAN+U", "program": "dft", "energy_above_hull_meV_per_atom": 8}, "notes_on_the_results": {"notes": ["By their coarse meshes of k-points, the list's energies can be several meV off.", "The crystal lies 8 meV per atom above another structure of this formula, one from the Materials Project in space group R-3m.", "The magnetic order is undecided, since the lowest states are too close to rank with confidence. One of them has opposed spins and no net moment, and the values are for another.", "This is the lowest state found from seven collinear starts. The list's distances and energies, per Ni, are from rougher runs with fewer k-points, on the structure relaxed from parallel spins. With the full k-points, and relaxed only where that promised a gain, the best other state lies within 0.1 meV per Ni of it. In the rougher runs, an opposed order at +2.9 meV per Ni has a gap in r²SCAN+U that is 0.09 eV wider than parallel spins'. The list leaves out further states, from +5.9 up."]}}